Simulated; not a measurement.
{"formula": "La2MgNi", "space_group": "P4/mmm", "property": "optical response and colour of a metal", "method": {"name": "r²SCAN", "program": "dft", "known_error": "In our tests on 21 metals, its reflectance near 633 nm missed the measured one by 4 percentage points in the median, but by 19 to 28 in copper, TiN and AuAl₂, and in an earlier test by 38 in VN."}, "notes": ["The spectrum is that of independent particles, without local fields or spin–orbit coupling. The free electrons' damping isn't calculated, but taken as 0.1 eV. The transitions between bands are smeared by 0.1 eV, and their lifetimes, which would smooth peaks and dips, are left out.", "A reflectance is a flat surface's at normal incidence, and the colour is that of its mirror reflection in daylight. They and ε are means over polarisations. The film is free-standing and has that mean ε, and the sunlight is AM1.5G. The sphere is far smaller than the wavelength, and a value for a range is a mean over photon energy. The dip is the lowest clear local minimum from 390 to 750 nm, and its place is only rough.", "r²SCAN misplaces the f levels of La, so the transitions from or to them are unreliable.", "The lowest plasmon is taken as the first energy at which ε₁ rises through zero with an ε₂ under 2, or under 5 if that zero is sharp. The strongest peak of energy loss can lie far higher. Over 8 eV ε₁ often grazes zero, so the plasmon can be many eV wide, and another zero could have counted. Its energy hasn't been tested against measurement."], "values": {"unscreened_plasma_energy_of_free_electrons_eV": 3.98, "least_unscreened_plasma_energy_over_polarisations_eV": 3.44, "polarisation_of_plasmon_and_onset": "across c", "lowest_plasmon_eV": 10.98, "interband_onset_eV": null, "reflectance_percent": {"450 nm": 51, "550 nm": 58, "633 nm": 59, "650 nm": 58}, "permittivity_at_633_nm": {"ε1": -4.4, "ε2": 21}, "dip_in_reflectance": {"wavelength_nm": 390, "reflectance_percent": 49}, "interband_ε2": {"0.5 eV": 72, "0.75 eV": 41, "1 eV": 27, "1.25 eV": 24, "1.5 eV": 22, "2 eV": 20, "3 eV": 11, "5 eV": 6.0}, "plasmonic_quality_−ε1/ε2_at_633_nm": 0.21, "colour_CIELAB": {"L*": 81, "a*": -2, "b*": 6, "C*": 7}, "sunlight_absorbed_by_an_opaque_piece_percent": 40, "daylight_through_a_10_nm_film_percent": 25, "width_of_hyperbolic_range_eV": 0.0, "absorption_of_a_small_sphere_in_water_um2_per_um3": {"400 to 700 nm": 19, "700 to 1350 nm": 6.0}, "mean_interband_ε2_from_800_to_2500_nm": 33}, "structure": {"cell": {"a": 3.619, "c": 8.197}, "sites": [["La", "2g", 0, 0, 0.3004], ["Mg", "1c", 0.5, 0.5, 0], ["Ni", "1d", 0.5, 0.5, 0.5]], "relaxed_in": "r²SCAN", "starting_structure": "a calculated one from the Alexandria database"}, "ground_state": {"method": "r²SCAN", "program": "dft", "energy_above_hull_meV_per_atom": 63, "magnetic_order": "none"}, "notes_on_the_results": {"notes": ["The free electrons' plasma energy is 3.98 eV (4.2 across c and 3.4 along c). The plasmon is given for light polarised across c, where the crystal conducts best. That polarisation's ε₁ first rises through zero at 1.69 eV, but with an ε₂ of 18 that is too damped to count as a plasmon. The lowest zero that is sharp, or has little loss, is the plasmon at 10.98 eV.", "For light polarised across c, the ε₂ of the transitions between bands is already over 1 at 0.3 eV, the lowest energy that is looked at, so no onset is given. A clear window, in which it stays under 1 just above the plasmon, is looked for only where the plasmon lies under 5 eV.", "At 633 nm, depending on the polarisation, it reflects 56% across c and 63% along c, a contrast of 7 points.", "The absorption of a small sphere of it in water has no strong, clear peak between 0.5 and 5 eV, but rises to 89 μm² per μm³ by 5 eV. The sphere's plasmon needs ε₁ near −3.5 and a small ε₂.", "From 1.11 eV to 1.60 eV, ε₁ is negative for one polarisation and positive for another, and that is the widest of several such stretches. But to count as hyperbolic it has to be larger in size than ε₂ in both, and no such range is 0.05 eV wide. Within that stretch it comes nearest at 1.36 eV, where ε is −8.7 + 21i across c and 6.9 + 27i along c."]}, "run_times": {"this_property": ["r²SCAN single point with independent-particle optics (4 atoms, 576 k-points, 87 bands, k·p interpolation between the k-points): 92 s on 4 vCPUs (Intel Xeon)."]}}